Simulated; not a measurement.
{"formula": "RhS2Br12", "space_group": "R-3m", "property": "optical response and colour of a metal", "method": {"name": "r²SCAN+rVV10", "program": "dft", "known_error": "In our tests on 21 metals, its reflectance near 633 nm missed the measured one by 4 percentage points in the median, but by 19 to 28 in copper, TiN and AuAl₂, and in an earlier test by 38 in VN."}, "notes": ["The spectrum is that of independent particles, without local fields or spin–orbit coupling. The free electrons' damping isn't calculated, but taken as 0.1 eV. The transitions between bands are smeared by 0.1 eV, and their lifetimes, which would smooth peaks and dips, are left out.", "A reflectance is a flat surface's at normal incidence, and the colour is that of its mirror reflection in daylight. They and ε are means over polarisations. The film is free-standing and has that mean ε, and the sunlight is AM1.5G. The sphere is far smaller than the wavelength, and a value for a range is a mean over photon energy.", "Local fields would change ε most for light polarised perpendicular to its layers.", "The lowest plasmon is taken as the first energy at which ε₁ rises through zero with an ε₂ under 2, or under 5 if that zero is sharp. The strongest peak of energy loss can lie far higher."], "caution": "The crystal's structure or ground state is in some doubt; see the notes after the results.", "values": {"unscreened_plasma_energy_of_free_electrons_eV": 1.16, "least_unscreened_plasma_energy_over_polarisations_eV": 1.08, "polarisation_of_plasmon_and_onset": "across c", "lowest_plasmon_eV": 4.61, "interband_onset_eV": null, "width_of_clear_window_above_plasmon_eV": 0.0, "reflectance_percent": {"450 nm": 34, "550 nm": 33, "633 nm": 26, "650 nm": 25}, "permittivity_at_633_nm": {"ε1": 9.4, "ε2": 1.5}, "interband_ε2": {"0.5 eV": 5.3, "0.75 eV": 2.6, "1 eV": 2.0, "1.25 eV": 0.4, "1.5 eV": 0.65, "2 eV": 1.7, "3 eV": 10, "5 eV": 4.4}, "colour_CIELAB": {"L*": 63, "a*": -3, "b*": -4, "C*": 5}, "sunlight_absorbed_by_an_opaque_piece_percent": 75, "daylight_through_a_10_nm_film_percent": 49, "width_of_hyperbolic_range_eV": 0.0, "absorption_of_a_small_sphere_in_water_um2_per_um3": {"400 to 700 nm": 11, "700 to 1350 nm": 2.0}, "mean_interband_ε2_from_800_to_2500_nm": 2.1}, "structure": {"cell": {"a": 11.194, "c": 14.29}, "sites": [["Rh", "3a", 0, 0, 0], ["S", "6c", 0, 0, 0.2723], ["Br", "18h", 0.1018, 0.8982, 0.104], ["Br", "18h", 0.1052, 0.8948, 0.6591]], "relaxed_in": "r²SCAN+rVV10", "starting_structure": "a calculated one, made by putting other elements into a structure from the Materials Project or the Crystallography Open Database and relaxing it with the learned potential PET-OMat"}, "ground_state": {"method": "r²SCAN+rVV10", "program": "dft", "energy_above_hull_meV_per_atom": 67, "magnetic_order": "none"}, "notes_on_the_results": {"notes": ["The free electrons' plasma energy is 1.16 eV (1.2 across c and 1.1 along c). The plasmon is given for light polarised across c, where the crystal conducts best. That polarisation's ε₁ first rises through zero at 0.49 eV, but with an ε₂ of 7.2 that is too damped to count as a plasmon. The lowest zero that is sharp, or has little loss, is the plasmon at 4.61 eV. By axis, the lowest plasmons are: 4.61 eV (a zero at 0.49 eV is too damped) across c and 5.23 eV (a zero at 0.66 eV is too damped) along c.", "Up to 8 eV, the mean ε₂ of the transitions between bands has local peaks of 10 at 2.9 eV and 4.6 at 5.0 eV. For light polarised across c, the ε₂ of the transitions between bands is already over 1 at 0.3 eV, the lowest energy that is looked at, so no onset is given. But it falls under 1 higher up. Counting only energies below 5 eV, it stays there longest from 1.14 eV, and that stretch ends at 1.57 eV. It is over 1 at the plasmon, so no clear window, in which it would stay under 1, opens there.", "At 633 nm, depending on the polarisation, it reflects 28% across c and 22% along c, a contrast of 7 points by the unrounded values.", "Between 0.5 and 5 eV, a small sphere of it in water absorbs with its most prominent peak at 4.31 eV, where its cross-section for each volume is 89 μm² per μm³ and ε is −1.7 + 2.9i for the polarisation that absorbs most. The sphere's plasmon needs ε₁ near −3.5 and a small ε₂.", "From 3.54 eV to 4.61 eV, ε₁ is negative for one polarisation and positive for another, and that is the widest of several such stretches. But to count as hyperbolic it has to be larger in size than ε₂ in both, and no such range is 0.05 eV wide. Within that stretch it comes nearest at 4.38 eV, where ε is −1.4 + 2.5i across c and 1.5 + 2.6i along c.", "The remaining notes are on the crystal's structure and ground state.", "The ground state's Fermi level lies about 0.3 eV below a gap of about 1.5 eV, with 1 hole between them for every 15 atoms.", "In our runs, under 1% of the halogen-rich crystals that began from a measured structure were metals without moments. So the real crystal may distort, split its valences or take moments, and have a gap, though HSE06 seldom opened one in such a metal's own structure."]}, "run_times": {"this_property": ["r²SCAN+rVV10 single point with independent-particle optics (15 atoms, 112 k-points, 199 bands, k·p interpolation between the k-points): 51 s on 16 vCPUs (Intel Xeon)."]}}